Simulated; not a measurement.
{"series": "Selective deposition: each precursor, with no inhibitor, on two surfaces. The first is bare Ru(0001), and the second is α-cristobalite SiO₂(101) with 4.9 Cl per nm²", "what_changes": "the precursor", "about": "These values are gathered from the members' own records, and the series may have further members that aren't given here. A pair of members is compared in the methods that have both. The methods disagree on it if two put it in opposite orders, each by more than any stated margin, and it's otherwise too close to tell if one is within that margin. Signs are counted likewise. A percentage is null where the mean size is within the margin. Agreement between methods doesn't show that they're right.", "quantities": [{"quantity": "log₁₀ of the precursor's uptake on the first surface over that on the second, at 250 °C", "methods_and_checks": ["Plane-wave PAW DFT, on periodic slabs. Learned potentials quenched any glass and proposed the poses and paths, and r²SCAN+rVV10 refined the lowest, so it gives the structures, bond lengths and charges. The other functionals' energies are single points on those structures, with hybrids only where the slab has a gap. A lower pose or path may exist, and only a few sorts of first reaction were searched. Rates are by transition-state theory, with the precursor at 10 Pa, and some vibrations only estimated. They can't exceed the collisions, so methods that reach that limit agree whatever their barriers. The precursor's uptake is how often an empty site gains it for at least a second. Where the bound molecule stays that long, every collision is assumed to count, less any that a calculated saddle before that state turns back. Otherwise it's the collisions times the chance of its likeliest reaction that leaves its central atom there. It has a range where a product can fall back or carry that atom off, or where the whole molecule, if it ignored its neighbours, would fill most sites but leaves within a second, as the further step that uses that state up takes a second or no time. Where r²SCAN+rVV10 has a by-product leave within that second, its calculated exit is the further step, and gives no range. A method that gives a member such a range has no value for it, so the tallies leave it out, and can overstate the agreement. An H that splits off on a metal is assumed not to return. rev-vdW-DF2 and optB88-vdW are close kin, so their agreement shows little. A star marks what is bound to the surface, and ·H a molecule or ligand that has taken up a hydrogen. This method's transition states missed our check against measurements: r²SCAN+rVV10 put 18 of 19, mostly of small molecules on silicon and metals, lower against the gas than experiments do, and was off by 0.38 eV on average (76% of their mean size, or 3.7 decades in a rate at 250 °C), and rev-vdW-DF2 by 0.30 eV (59%). A second check judged r²SCAN+rVV10's mean errors by pass marks that we fixed beforehand. Its measurements are mostly of small molecules, and its desorptions mostly of weakly bound ones, near 200 K. The 55 free-energy barriers to desorption from metals were 22% off, mostly too high, which passes, but is no better than guessing one value for all (rev-vdW-DF2 was 30% off, mostly too low, and misses). Without Au and Ag r²SCAN+rVV10's error is 32%, which would miss. The 31 on bare oxides and graphite were 18% off, which passes (rev-vdW-DF2 was 29% off, and misses). The 20 prefactors of desorption were 1.5 decades off, mostly too high, which only just passes, but is no better than guessing one value for all. The 16 free-energy barriers to a first reaction on metals were 26% off, mostly too low, which misses (rev-vdW-DF2 was 26% off, mostly too low, and misses). The 14 free-energy barriers to a layer's decomposition on metals were 51% off, mostly too high, which misses, and is no better than guessing one value for all (rev-vdW-DF2 was 50% off, and misses). The worst was four times too high, in a perfect layer that left its fragments no free site, and 3 more layers gave no value. The 10 chances that a precursor reacts at a collision were 4.2 decades off, too high in 8, which misses, and is no better than guessing one value for all (rev-vdW-DF2 was 4.0 decades off, too high in 8, and misses). About half of those references are our estimates from the dose that saturates a face, whereas the calculation is for its best site. The 12 chances that H₂ or CH₄ reacts at a collision with a metal were 1.6 decades off, too high in 12, which passes (rev-vdW-DF2 was 1.0 decades off, too high in 10, and passes). The 43 full layers' densities were 27% off, which misses. On metals the outcome was right for 42 of 43 molecules that react on heating, and 18 of 27 that leave whole, which misses. Another 5 of its slowest cases hadn't ended. No rate was checked for a precursor of Mo, Ru or Hf, on a native oxide, or for any precursor on a layer. Such calculations failed our test of whether they predict a measured selectivity. A kinetic rule, which we fixed beforehand, turned their energies into a call of growth on one surface, on the other, or with no selectivity. It was right for 22 of 50 published cases (44%), where always saying “no selectivity” is right for 25. Of the 25 selective cases it got 6 and had 3 backwards, and it called 9 of the other 25 selective. Where all the functionals agreed it was right for 19 of 38. On 24 further cases it got 11, as does that same guess. This tests the slabs, the energies and that rule together, and says nothing of any one energy's accuracy. The simpler comparisons of rates that are given here weren't tested themselves, and neither they nor the methods' agreement should be read as a forecast of whether or where a film grows. Each surface is one small, ideal patch, which is taken to stay as it is. A rate is that of the most reactive site that was found, however scarce, so a face with few such sites can seem as reactive as one with many. Steps, grain boundaries, dirt, later reactions, the precursor's decomposition in the gas and the growth of nuclei are left out, so a ratio of first steps' rates isn't a film's selectivity."], "members": [{"member": "Ru(tmm)(CO)₃ [tricarbonyl(trimethylenemethane)ruthenium]", "note": "By r²SCAN+rVV10, on Ru(0001) the precursor binds by 4.2 eV and stays, and is assumed to be taken up at every collision, which is an upper limit, as any barrier on its way in is left out. On Ru(0001) its bound state already has a bond far longer than in the gas, and so is partly reacted. On chlorinated cristobalite the precursor is taken up by reacting (Ru(tmm)(CO)₃ → Ru(tmm)(CO)₂* + CO), at under 10^-10 s⁻¹. Its calculated uptake is at least tenfold faster on Ru(0001) by all 3 methods. Its binding on Ru(0001) has these doubts. The bound molecule has a bond far longer than in the gas (Ru–C, by 61%), so it's only loosely called whole. Its binding, and the barriers that count from it, are those of a molecule that has already opened or partly come apart.", "r²SCAN+rVV10": 17.2, "rev-vdW-DF2": 17.9, "optB88-vdW": 14.8}, {"member": "RuO₄ [ruthenium tetroxide]", "note": "By r²SCAN+rVV10, on Ru(0001) the precursor binds by 4.8 eV and stays, and is assumed to be taken up at every collision, which is an upper limit, as any barrier on its way in is left out. On chlorinated cristobalite the precursor is taken up by reacting (Cl* + RuO₄ → RuO₄Cl*, bound by one of its O in the place of that Cl), at under 10^-10 s⁻¹, or at about 10^-10 s⁻¹ if that product, which can fall back, is used up at once. Its calculated uptake is at least tenfold faster on Ru(0001) by all 3 methods. Its binding on Ru(0001) has these doubts. The search for poses also met a reacted state (RuO₄ → RuO₂* + O* + O*) at about -6.7 eV in r²SCAN+rVV10, below the bound molecule and every product on the surface that is given. No path to it is given, so the molecule may be held more firmly than these values and rates suggest. One of its paths starts from a minimum at about -5.3 eV in r²SCAN+rVV10, which lies below the bound molecule but wasn't counted as whole. A molecule that settles there is held more firmly, and may face higher barriers, than is given."}]}, {"quantity": "the precursor's binding energy on the first clean surface less that on the second, in eV, which is negative where the first binds it more strongly", "methods_and_checks": ["Plane-wave PAW DFT, on periodic slabs. Learned potentials quenched any glass and proposed the poses and paths, and r²SCAN+rVV10 refined the lowest, so it gives the structures, bond lengths and charges. The other functionals' energies are single points on those structures, with hybrids only where the slab has a gap. A lower pose or path may exist, and only a few sorts of first reaction were searched. This method's transition states missed our check against measurements: r²SCAN+rVV10 put 18 of 19, mostly of small molecules on silicon and metals, lower against the gas than experiments do, and was off by 0.38 eV on average (76% of their mean size, or 3.7 decades in a rate at 250 °C), and rev-vdW-DF2 by 0.30 eV (59%). A second check judged r²SCAN+rVV10's mean errors by pass marks that we fixed beforehand. Its measurements are mostly of small molecules, and its desorptions mostly of weakly bound ones, near 200 K. The 55 free-energy barriers to desorption from metals were 22% off, mostly too high, which passes, but is no better than guessing one value for all (rev-vdW-DF2 was 30% off, mostly too low, and misses). Without Au and Ag r²SCAN+rVV10's error is 32%, which would miss. The 31 on bare oxides and graphite were 18% off, which passes (rev-vdW-DF2 was 29% off, and misses). The 20 prefactors of desorption were 1.5 decades off, mostly too high, which only just passes, but is no better than guessing one value for all. The 16 free-energy barriers to a first reaction on metals were 26% off, mostly too low, which misses (rev-vdW-DF2 was 26% off, mostly too low, and misses). The 14 free-energy barriers to a layer's decomposition on metals were 51% off, mostly too high, which misses, and is no better than guessing one value for all (rev-vdW-DF2 was 50% off, and misses). The worst was four times too high, in a perfect layer that left its fragments no free site, and 3 more layers gave no value. The 10 chances that a precursor reacts at a collision were 4.2 decades off, too high in 8, which misses, and is no better than guessing one value for all (rev-vdW-DF2 was 4.0 decades off, too high in 8, and misses). About half of those references are our estimates from the dose that saturates a face, whereas the calculation is for its best site. The 12 chances that H₂ or CH₄ reacts at a collision with a metal were 1.6 decades off, too high in 12, which passes (rev-vdW-DF2 was 1.0 decades off, too high in 10, and passes). The 43 full layers' densities were 27% off, which misses. On metals the outcome was right for 42 of 43 molecules that react on heating, and 18 of 27 that leave whole, which misses. Another 5 of its slowest cases hadn't ended. No rate was checked for a precursor of Mo, Ru or Hf, on a native oxide, or for any precursor on a layer. These are calculated steps on ideal slabs, and no forecast of whether or where a film grows, even where the methods agree. A rule that we built on such steps called 22 of 50 published cases of selective deposition rightly (44%), where always saying “no selectivity” gets 25."], "members": [{"member": "Ru(tmm)(CO)₃ [tricarbonyl(trimethylenemethane)ruthenium]", "note": "Its binding on Ru(0001) has these doubts. The bound molecule has a bond far longer than in the gas (Ru–C, by 61%), so it's only loosely called whole. Its binding, and the barriers that count from it, are those of a molecule that has already opened or partly come apart.", "r²SCAN+rVV10": -3.69, "rev-vdW-DF2": -3.17, "optB88-vdW": -2.6}, {"member": "RuO₄ [ruthenium tetroxide]", "note": "Its binding on Ru(0001) has these doubts. The search for poses also met a reacted state (RuO₄ → RuO₂* + O* + O*) at about -6.7 eV in r²SCAN+rVV10, below the bound molecule and every product on the surface that is given. No path to it is given, so the molecule may be held more firmly than these values and rates suggest. One of its paths starts from a minimum at about -5.3 eV in r²SCAN+rVV10, which lies below the bound molecule but wasn't counted as whole. A molecule that settles there is held more firmly, and may face higher barriers, than is given.", "r²SCAN+rVV10": -4.37, "rev-vdW-DF2": -3.81, "optB88-vdW": -3.72}]}]}